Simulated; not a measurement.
{"material": "Si₀.₉₃₇₅Ge₀.₀₆₂₅/Si₀.₅₉₃₇₅Ge₀.₄₀₆₂₅ on Si(001)", "family": "junctions of silicon, germanium and tin", "design": {"substrate": "Si", "face": "001", "first": "Si0.9375Ge0.0625", "second": "Si0.59375Ge0.40625"}, "junction": "Si₀.₉₃₇₅Ge₀.₀₆₂₅/Si₀.₅₉₃₇₅Ge₀.₄₀₆₂₅ on Si(001)", "substrate": "Si", "face": "001", "method": "VASP. Each layer is strained to the substrate's lattice and relaxed in r²SCAN+rVV10. Its band edges are HSE06's, plus the shift that spin–orbit coupling gives the valence edge in r²SCAN. A superlattice of the two, relaxed in r²SCAN, lines them up. An alloy's conduction edge is the centre of its lowest unfolded valley. Its valence edge comes from the centre of its cell's three top levels, split again by the standard three-band formula, with its parents' calculated splitting under this strain and the cell's own strength of spin–orbit coupling.", "check_against_measurements": {"summary": "Against 19 measured junctions on (001), the barrier for holes missed by 0.10 eV on average, which passed narrowly. Most were measured by only one laboratory each, 17 have pure silicon as one side, and only three differ in tin, by up to 10%. The four barriers for electrons all join silicon to alloys with at most 35% germanium, so those in germanium-rich or tin alloys are unchecked, as are junctions of germanium with its tin alloys, the (110) face and the gaps.", "properties": {"barrier for holes": {"bar": "met", "least_change_taken_as_resolved": "0.2 eV"}, "barrier for electrons": {"bar": "missed, with only four measured junctions against the six needed, though those were 0.05 eV off on average", "least_change_taken_as_resolved": "0.2 eV"}}}, "limits": "The atoms are at rest and the interfaces abrupt. Each layer is taken as coherent and uniform, whether or not it could be grown so. This method's gaps are mostly too small, by up to about 0.3 eV in cubic III–V compounds, 0.5 in cubic II–VI ones and 0.9 in ZnO, so it can close a narrow gap that is really open. Against the centre of the top levels in cells of 256 atoms, in r²SCAN without spin–orbit coupling, an alloy's valence edge was mostly within 0.04 eV, but up to 0.12 too low in alloys of very unlike anions, whose highest, partly localised level lay up to 0.18 above it. The small cell also mixes the valleys, so the conduction edge can lie 0.3 eV above the cell's lowest level, and is then uncertain by about 0.1.", "definition": "A barrier is the step in energy that a carrier meets in passing from the first layer into the second, as the mean of the superlattice's two interfaces. For electrons it is the second layer's conduction edge less the first's, and for holes the first layer's valence edge less the second's.", "barriers_eV": {"HSE06": {"electrons": 0.121, "holes": -0.332}, "HSE06 with spin–orbit coupling": {"electrons": 0.121, "holes": -0.363}}, "alignment_as_calculated": "of type II, with electrons in the first layer and holes in the second, whose edges lie 0.71 eV apart, though its smaller barrier is near enough to zero for the method's error to change the type", "first_layer": {"material": "Si0.9375Ge0.0625", "cell": "one special quasirandom structure of 32 atoms", "unstrained_a_by_Vegards_law_A": 5.445, "mean_strain_in_plane_percent": -0.24, "strain_along_growth_axis_percent": 0.15, "mean_tensile_stress_in_plane_GPa": -0.4, "mean_bond_lengths_A": {"Si–Ge": 2.383, "Si–Si": 2.351}, "band_gap_eV": {"HSE06": 1.095, "HSE06 with spin–orbit coupling": 1.073}, "HSE06_valleys_above_conduction_edge_eV": {"Δ": [0.0, 0.0, 0.03], "X": [0.13, 0.11, 0.15], "L": [1.04, 1.04, 1.04, 1.04], "Γ": [2.16]}, "splitting_of_top_two_valence_bands_from_its_parents_under_this_strain_eV": 0.018, "small_cells_own_highest_level_above_the_valence_edge_eV": -0.0, "structure_before_relaxing": {"cell_A": [[7.682, 0.0, 0.0], [0.0, 7.682, 0.0], [0.0, 0.0, 10.914]], "symbols": ["Si", "Si", "Si", "Si", "Si", "Si", "Si", "Si", "Si", "Si", "Si", "Si", "Si", "Si", "Si", "Si", "Si", "Si", "Si", "Si", "Si", "Ge", "Si", "Si", "Si", "Si", "Si", "Si", "Si", "Si", "Si", "Ge"], "positions_A": [[0.0, 0.0, 0.682], [1.92, 0.0, 2.046], [1.92, 1.92, 3.411], [0.0, 1.92, 4.775], [0.0, 0.0, 6.139], [1.92, 0.0, 7.504], [1.92, 1.92, 8.868], [0.0, 1.92, 10.232], [0.0, 3.841, 0.682], [1.92, 3.841, 2.046], [1.92, 5.762, 3.411], [0.0, 5.762, 4.775], [0.0, 3.841, 6.139], [1.92, 3.841, 7.504], [1.92, 5.762, 8.868], [0.0, 5.762, 10.232], [3.841, 0.0, 0.682], [5.762, 0.0, 2.046], [5.762, 1.92, 3.411], [3.841, 1.92, 4.775], [3.841, 0.0, 6.139], [5.762, 0.0, 7.504], [5.762, 1.92, 8.868], [3.841, 1.92, 10.232], [3.841, 3.841, 0.682], [5.762, 3.841, 2.046], [5.762, 5.762, 3.411], [3.841, 5.762, 4.775], [3.841, 3.841, 6.139], [5.762, 3.841, 7.504], [5.762, 5.762, 8.868], [3.841, 5.762, 10.232]]}, "structure_after_relaxing": {"cell_A": [[7.682, 0.0, 0.0], [0.0, 7.682, 0.0], [0.0, 0.0, 10.907]], "symbols": ["Si", "Si", "Si", "Si", "Si", "Si", "Si", "Si", "Si", "Si", "Si", "Si", "Si", "Si", "Si", "Si", "Si", "Si", "Si", "Si", "Si", "Ge", "Si", "Si", "Si", "Si", "Si", "Si", "Si", "Si", "Si", "Ge"], "positions_A": [[-0.0, 0.001, 0.68], [1.917, 0.004, 2.049], [1.917, 1.924, 3.408], [0.003, 1.924, 4.767], [0.023, 0.004, 6.111], [1.917, 0.003, 7.493], [1.92, 1.921, 8.862], [0.003, 1.924, 10.229], [0.004, 3.84, 0.685], [1.917, 3.838, 2.049], [1.921, 5.758, 3.403], [0.003, 5.758, 4.766], [0.001, 3.837, 6.131], [1.917, 3.838, 7.494], [1.898, 5.761, 8.842], [0.004, 5.758, 10.229], [3.841, 0.023, 0.701], [5.765, 0.004, 2.05], [5.765, 1.92, 3.414], [3.837, 1.924, 4.768], [3.817, -0.0, 6.116], [5.765, 0.003, 7.493], [5.762, 1.943, 8.881], [3.838, 1.924, 10.23], [3.838, 3.818, 0.706], [5.765, 3.838, 2.05], [5.761, 5.762, 3.408], [3.837, 5.758, 4.767], [3.84, 3.841, 6.136], [5.765, 3.837, 7.495], [5.785, 5.738, 8.862], [3.838, 5.758, 10.23]]}}, "second_layer": {"material": "Si0.59375Ge0.40625", "cell": "one special quasirandom structure of 32 atoms", "unstrained_a_by_Vegards_law_A": 5.521, "mean_strain_in_plane_percent": -1.61, "strain_along_growth_axis_percent": 0.97, "mean_tensile_stress_in_plane_GPa": -2.6, "mean_bond_lengths_A": {"Ge–Ge": 2.417, "Si–Ge": 2.381, "Si–Si": 2.343}, "band_gap_eV": {"HSE06": 0.883, "HSE06 with spin–orbit coupling": 0.831}, "HSE06_valleys_above_conduction_edge_eV": {"Δ": [0.0, 0.0, 0.21], "X": [0.14, 0.13, 0.3], "L": [0.71, 0.7, 0.72, 0.7], "Γ": [2.03]}, "splitting_of_top_two_valence_bands_from_its_parents_under_this_strain_eV": 0.078, "small_cells_own_highest_level_above_the_valence_edge_eV": 0.005, "structure_before_relaxing": {"cell_A": [[7.682, 0.0, 0.0], [0.0, 7.682, 0.0], [0.0, 0.0, 11.212]], "symbols": ["Ge", "Si", "Si", "Si", "Ge", "Ge", "Si", "Si", "Ge", "Si", "Si", "Si", "Si", "Si", "Si", "Ge", "Ge", "Si", "Ge", "Si", "Si", "Ge", "Ge", "Ge", "Si", "Si", "Si", "Ge", "Si", "Ge", "Ge", "Si"], "positions_A": [[0.0, 0.0, 0.701], [1.92, 0.0, 2.102], [1.92, 1.92, 3.504], [0.0, 1.92, 4.905], [0.0, 0.0, 6.307], [1.92, 0.0, 7.708], [1.92, 1.92, 9.11], [0.0, 1.92, 10.511], [0.0, 3.841, 0.701], [1.92, 3.841, 2.102], [1.92, 5.762, 3.504], [0.0, 5.762, 4.905], [0.0, 3.841, 6.307], [1.92, 3.841, 7.708], [1.92, 5.762, 9.11], [0.0, 5.762, 10.511], [3.841, 0.0, 0.701], [5.762, 0.0, 2.102], [5.762, 1.92, 3.504], [3.841, 1.92, 4.905], [3.841, 0.0, 6.307], [5.762, 0.0, 7.708], [5.762, 1.92, 9.11], [3.841, 1.92, 10.511], [3.841, 3.841, 0.701], [5.762, 3.841, 2.102], [5.762, 5.762, 3.504], [3.841, 5.762, 4.905], [3.841, 3.841, 6.307], [5.762, 3.841, 7.708], [5.762, 5.762, 9.11], [3.841, 5.762, 10.511]]}, "structure_after_relaxing": {"cell_A": [[7.682, 0.0, 0.0], [0.0, 7.682, 0.0], [0.0, 0.0, 11.149]], "symbols": ["Ge", "Si", "Si", "Si", "Ge", "Ge", "Si", "Si", "Ge", "Si", "Si", "Si", "Si", "Si", "Si", "Ge", "Ge", "Si", "Ge", "Si", "Si", "Ge", "Ge", "Ge", "Si", "Si", "Si", "Ge", "Si", "Ge", "Ge", "Si"], "positions_A": [[0.014, 0.027, 0.723], [1.917, 0.003, 2.146], [1.931, 1.929, 3.489], [0.032, 1.952, 4.861], [0.014, -0.008, 6.217], [1.946, -0.0, 7.685], [1.9, 1.952, 9.054], [0.029, 1.926, 10.448], [0.01, 3.816, 0.728], [1.944, 3.839, 2.12], [1.901, 5.755, 3.468], [0.009, 5.729, 4.84], [0.038, 3.848, 6.24], [1.918, 3.84, 7.656], [1.952, 5.729, 9.048], [0.033, 5.758, 10.441], [3.827, -0.031, 0.729], [5.766, -0.02, 2.115], [5.751, 1.931, 3.496], [3.809, 1.925, 4.889], [3.826, 0.025, 6.242], [5.736, 0.004, 7.631], [5.784, 1.929, 9.075], [3.81, 1.953, 10.476], [3.83, 3.869, 0.733], [5.737, 3.861, 2.09], [5.782, 5.75, 3.474], [3.834, 5.758, 4.868], [3.805, 3.818, 6.262], [5.765, 3.837, 7.603], [5.727, 5.752, 9.068], [3.807, 5.729, 10.469]]}}, "superlattice_before_relaxing": {"cell_A": [[7.682, 0.0, 0.0], [0.0, 7.682, 0.0], [0.0, 0.0, 33.083]], "symbols": ["Si", "Si", "Si", "Si", "Si", "Si", "Si", "Si", "Si", "Si", "Si", "Si", "Si", "Si", "Si", "Si", "Si", "Si", "Si", "Si", "Si", "Ge", "Si", "Si", "Si", "Si", "Si", "Si", "Si", "Si", "Si", "Ge", "Si", "Si", "Si", "Si", "Si", "Si", "Si", "Si", "Si", "Si", "Si", "Si", "Si", "Si", "Si", "Si", "Ge", "Si", "Si", "Si", "Ge", "Ge", "Si", "Si", "Ge", "Si", "Si", "Si", "Si", "Si", "Si", "Ge", "Ge", "Si", "Ge", "Si", "Si", "Ge", "Ge", "Ge", "Si", "Si", "Si", "Ge", "Si", "Ge", "Ge", "Si", "Ge", "Si", "Si", "Si", "Ge", "Si", "Si", "Si", "Ge", "Si", "Ge", "Si", "Si", "Si", "Si", "Ge"], "positions_A": [[7.682, 0.001, 0.68], [1.917, 0.004, 2.049], [1.917, 1.924, 3.408], [0.003, 1.924, 4.767], [0.023, 0.004, 6.111], [1.917, 0.003, 7.493], [1.92, 1.921, 8.862], [0.003, 1.924, 10.229], [0.004, 3.84, 0.685], [1.917, 3.838, 2.049], [1.921, 5.758, 3.403], [0.003, 5.758, 4.766], [0.001, 3.837, 6.131], [1.917, 3.838, 7.494], [1.898, 5.761, 8.842], [0.004, 5.758, 10.229], [3.841, 0.023, 0.701], [5.765, 0.004, 2.05], [5.765, 1.92, 3.414], [3.837, 1.924, 4.768], [3.817, 7.682, 6.116], [5.765, 0.003, 7.493], [5.762, 1.943, 8.881], [3.838, 1.924, 10.23], [3.838, 3.818, 0.706], [5.765, 3.838, 2.05], [5.761, 5.762, 3.408], [3.837, 5.758, 4.767], [3.84, 3.841, 6.136], [5.765, 3.837, 7.495], [5.785, 5.738, 8.862], [3.838, 5.758, 10.23], [7.682, 0.001, 11.587], [1.917, 0.004, 12.956], [1.917, 1.924, 14.315], [0.003, 1.924, 15.674], [0.004, 3.84, 11.592], [1.917, 3.838, 12.956], [1.921, 5.758, 14.309], [0.003, 5.758, 15.673], [3.841, 0.023, 11.607], [5.765, 0.004, 12.956], [5.765, 1.92, 14.321], [3.837, 1.924, 15.674], [3.838, 3.818, 11.612], [5.765, 3.838, 12.957], [5.761, 5.762, 14.315], [3.837, 5.758, 15.674], [0.014, 0.027, 17.083], [1.917, 0.003, 18.506], [1.931, 1.929, 19.849], [0.032, 1.952, 21.221], [0.014, 7.674, 22.577], [1.946, 7.682, 24.044], [1.9, 1.952, 25.414], [0.029, 1.926, 26.808], [0.01, 3.816, 17.088], [1.944, 3.839, 18.48], [1.901, 5.755, 19.828], [0.009, 5.729, 21.2], [0.038, 3.848, 22.6], [1.918, 3.84, 24.016], [1.952, 5.729, 25.408], [0.033, 5.758, 26.801], [3.827, 7.651, 17.089], [5.766, 7.662, 18.475], [5.751, 1.931, 19.856], [3.809, 1.925, 21.249], [3.826, 0.025, 22.602], [5.736, 0.004, 23.991], [5.784, 1.929, 25.435], [3.81, 1.953, 26.836], [3.83, 3.869, 17.093], [5.737, 3.861, 18.45], [5.782, 5.75, 19.834], [3.834, 5.758, 21.228], [3.805, 3.818, 22.622], [5.765, 3.837, 23.962], [5.727, 5.752, 25.428], [3.807, 5.729, 26.829], [0.014, 0.027, 28.232], [1.917, 0.003, 29.655], [1.931, 1.929, 30.998], [0.032, 1.952, 32.37], [0.01, 3.816, 28.237], [1.944, 3.839, 29.629], [1.901, 5.755, 30.977], [0.009, 5.729, 32.349], [3.827, 7.651, 28.238], [5.766, 7.662, 29.624], [5.751, 1.931, 31.005], [3.809, 1.925, 32.398], [3.83, 3.869, 28.242], [5.737, 3.861, 29.599], [5.782, 5.75, 30.983], [3.834, 5.758, 32.377]]}, "superlattice_after_relaxing": {"cell_A": [[7.682, 0.0, 0.0], [0.0, 7.682, 0.0], [0.0, 0.0, 33.083]], "symbols": ["Si", "Si", "Si", "Si", "Si", "Si", "Si", "Si", "Si", "Si", "Si", "Si", "Si", "Si", "Si", "Si", "Si", "Si", "Si", "Si", "Si", "Ge", "Si", "Si", "Si", "Si", "Si", "Si", "Si", "Si", "Si", "Ge", "Si", "Si", "Si", "Si", "Si", "Si", "Si", "Si", "Si", "Si", "Si", "Si", "Si", "Si", "Si", "Si", "Ge", "Si", "Si", "Si", "Ge", "Ge", "Si", "Si", "Ge", "Si", "Si", "Si", "Si", "Si", "Si", "Ge", "Ge", "Si", "Ge", "Si", "Si", "Ge", "Ge", "Ge", "Si", "Si", "Si", "Ge", "Si", "Ge", "Ge", "Si", "Ge", "Si", "Si", "Si", "Ge", "Si", "Si", "Si", "Ge", "Si", "Ge", "Si", "Si", "Si", "Si", "Ge"], "positions_A": [[7.683, -0.001, 0.666], [1.914, -0.003, 2.043], [1.917, 1.926, 3.393], [0.005, 1.925, 4.757], [0.024, 0.005, 6.104], [1.917, 0.004, 7.488], [1.92, 1.921, 8.859], [0.004, 1.923, 10.231], [-0.002, 3.843, 0.67], [1.917, 3.844, 2.033], [1.919, 5.756, 3.399], [0.003, 5.757, 4.762], [0.0, 3.837, 6.126], [1.917, 3.837, 7.49], [1.897, 5.761, 8.839], [0.005, 5.759, 10.231], [3.839, 0.017, 0.697], [5.768, 0.004, 2.04], [5.765, 1.92, 3.405], [3.836, 1.924, 4.758], [3.817, 7.682, 6.109], [5.765, 0.004, 7.49], [5.763, 1.944, 8.881], [3.837, 1.925, 10.229], [3.842, 3.825, 0.691], [5.765, 3.838, 2.042], [5.763, 5.762, 3.4], [3.839, 5.758, 4.76], [3.841, 3.841, 6.13], [5.766, 3.836, 7.491], [5.786, 5.737, 8.861], [3.837, 5.757, 10.23], [7.682, 0.001, 11.594], [1.922, 0.006, 12.96], [1.921, 1.92, 14.331], [-0.003, 1.919, 15.672], [0.006, 3.839, 11.595], [1.917, 3.835, 12.966], [1.925, 5.762, 14.314], [0.003, 5.763, 15.662], [3.842, 0.025, 11.606], [5.761, 0.004, 12.96], [5.762, 1.923, 14.323], [3.845, 1.94, 15.69], [3.835, 3.816, 11.615], [5.765, 3.837, 12.956], [5.758, 5.759, 14.316], [3.839, 5.742, 15.68], [-0.001, -0.002, 17.076], [1.917, 0.003, 18.487], [1.926, 1.93, 19.833], [0.036, 1.954, 21.219], [0.015, 7.672, 22.572], [1.946, 7.682, 24.046], [1.901, 1.954, 25.417], [0.032, 1.927, 26.815], [0.002, 3.843, 17.069], [1.947, 3.839, 18.454], [1.908, 5.752, 19.812], [0.013, 5.726, 21.188], [0.04, 3.849, 22.597], [1.918, 3.84, 24.016], [1.953, 5.727, 25.411], [0.035, 5.757, 26.807], [3.843, 7.678, 17.083], [5.766, 7.661, 18.487], [5.756, 1.935, 19.856], [3.804, 1.927, 21.238], [3.823, 0.027, 22.597], [5.734, 0.004, 23.99], [5.783, 1.93, 25.44], [3.808, 1.957, 26.846], [3.84, 3.845, 17.063], [5.735, 3.862, 18.444], [5.776, 5.746, 19.834], [3.829, 5.757, 21.227], [3.802, 3.815, 22.619], [5.765, 3.836, 23.962], [5.724, 5.751, 25.433], [3.804, 5.726, 26.84], [0.02, 0.028, 28.239], [1.917, 0.004, 29.674], [1.93, 1.924, 31.03], [0.019, 1.924, 32.396], [0.012, 3.815, 28.25], [1.939, 3.839, 29.658], [1.894, 5.759, 31.007], [-0.005, 5.759, 32.383], [3.822, 7.651, 28.246], [5.766, 7.663, 29.62], [5.752, 1.921, 31.01], [3.821, 1.919, 32.416], [3.827, 3.87, 28.265], [5.742, 3.862, 29.616], [5.789, 5.762, 30.986], [3.846, 5.764, 32.38]]}, "run_times": ["r²SCAN+rVV10 relaxation of a strained layer in VASP, 2 runs (32 atoms): 777 to 846 s each on 16 vCPUs (AMD EPYC, Intel Xeon).", "r²SCAN and HSE06 levels of a strained layer in VASP, 2 runs (32 atoms): 437 to 1,617 s each on 16 vCPUs (AMD EPYC).", "r²SCAN levels of a strained layer, without and with spin–orbit coupling, in VASP, 2 runs (32 atoms): 232 to 429 s each on 16 vCPUs (AMD EPYC, Intel Xeon).", "r²SCAN relaxation of the superlattice in VASP (96 atoms): 852 s on 60 vCPUs (Intel Xeon)."]}